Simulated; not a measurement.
{"material": "Ta₂Ni on InP(001)", "family": "metallic compounds on III–V and II–VI semiconductors", "design": {"semiconductor": "InP", "face": "(001)", "contact": "Ta2Ni"}, "name": "Ta₂Ni on InP(001)", "semiconductor": "InP", "semiconductor_face": "(001)", "contact": "Ta2Ni", "contact_structure": "relaxed from COD 1524530", "contact_space_group": "I4/mcm", "spin": "none, so any magnetic order is left out", "terminating_element": null, "segregated_element": null, "method": "Periodic cells of alternating semiconductor and contact, each with two interfaces and its own orientation of the contact, which takes the strain. The learned potential PET-MAD chose each cell's endings and arrangement. Our DFT code then relaxed all but the semiconductor's middle in r²SCAN (PAW, 480 eV). A barrier joins r²SCAN's Fermi level to the bulk's HSE06 band edges through the electrostatic potential in that middle, with spin–orbit coupling in the valence edge. It and the interface energy are means of the cell's two interfaces. The interface energy is against the bulk semiconductor and the strained contact, whose strain energy is the learned potential's, at the chemical potentials given, which are in the middle of any range that is left free, and against the pure element for any added atoms. That with no reservoir has each cell at the potentials that favour it least, of those that the two crystals allow. A relaxation has settled once its forces are under 0.12 eV/Å and the next step promises under 0.03 eV, or once they are under 0.35 eV/Å and two steps have gained under 0.03 eV.", "check_against_measurements": {"summary": "This method failed its comparison with measurements on such contacts. Against 47 published barriers of cleanly laid contacts on III–V crystals, nearly all pure metals and two on an antimony-covered face, it was 0.30 eV off (root mean square), and 0.19 eV too low on average. The difference between two contacts on one crystal was 0.22 eV off, which is worse than the 0.17 eV of predicting none, though the difference between two semiconductors under one metal did beat that. These compounds, the ordered alloys and interface energies are unchecked. So these values are this method's, and aren't known to be a real contact's.", "properties": {}}, "notes": ["every interface is clean and at 0 K; the search lets the outer 3 to 4 Å of each crystal mix, which for a reactive metal can take up most or all of the contact, as that may be only 11 Å thick", "the search is short and can miss the lowest arrangement, and the barriers have no image lowering or band bending", "the k-mesh is shifted to leave out the zone's centre, so states at a band's very edge aren't sampled; a negative barrier means that the Fermi level lies in the band, and its size is rough", "VASP supplied the band edges' small steps from the k-mesh to the true extrema, and the spin–orbit shift"], "caution": "Some of these results are doubtful; see the notes after them.", "electron_barrier_eV": 0.43, "hole_barrier_eV": 0.91, "hse06_band_gap_eV": 1.34, "interface_energy_J_per_m2": 0.03, "interface_energy_with_no_reservoir_J_per_m2": 0.44, "values_are": "means over the cells", "cells_without_a_result": 0, "barrier_standard_error_eV": 0.08, "barrier_standard_error_is": "from the 0.14 eV by which such a contact's cells usually scatter", "chemical_potentials_against_the_elements_eV": {"In": -0.38, "P": -0.38, "Ta": -0.19, "Ni": -0.38}, "cells": [{"contact_face": "(110)", "contact_strains_percent": [1.4, -2.6], "area_angstrom2": 104.6, "formula": "In49Ni39P55Ta60", "electron_barrier_eV": 0.46, "hole_barrier_eV": 0.87, "interface_energy_J_per_m2": 0.03, "rough_electron_barriers_at_the_semiconductors_upper_and_lower_faces_from_the_field_in_its_middle_eV": [0.41, 0.52], "k_mesh": [4, 2, 1], "largest_force_eV_per_angstrom": 0.047, "relaxation_settled": true, "thickest_mixed_layer_angstrom": 0.3, "contact_atoms": 99, "contact_atoms_over_3.6_angstrom_from_the_semiconductors": 50, "structure_from_the_learned_potential": {"lattice_angstrom": [[-8.349, 0.0, 0.0], [-4.174, -12.523, 0.0], [-2.262, 3.783, 38.689]], "species": ["Ta", "Ta", "Ta", "Ta", "Ta", "Ta", "Ta", "Ta", "Ta", "Ta", "Ta", "Ta", "Ta", "Ta", "Ta", "P", "P", "P", "Ni", "Ni", "P", "Ni", "P", "Ni", "P", "Ni", "Ni", "Ni", "Ni", "Ni", "In", "In", "In", "In", "In", "In", "P", "P", "P", "P", "P", "P", "In", "In", "In", "In", "In", "In", "P", "P", "P", "P", "P", "P", "In", "In", "In", "In", "In", "In", "P", "P", "P", "P", "P", "P", "In", "In", "In", "In", "In", "In", "P", "P", "P", "P", "P", "P", "In", "In", "In", "In", "In", "In", "P", "P", "P", "P", "P", "P", "In", "In", "In", "In", "In", "In", "P", "P", "P", "P", "P", "P", "In", "In", "In", "In", "In", "In", "P", "P", "P", "P", "P", "P", "In", "In", "In", "In", "In", "In", "In", "P", "P", "Ni", "Ni", "Ni", "Ni", "Ni", "Ni", "Ni", "Ni", "Ni", "Ni", "P", "P", "P", "P", "P", "Ta", "Ta", "Ta", "Ta", "Ta", "Ta", "Ta", "Ta", "Ta", "Ta", "Ta", "Ta", "Ta", "Ta", "Ta", "Ta", "Ta", "Ta", "Ta", "Ta", "Ni", "Ni", "Ni", "Ni", "Ni", "Ni", "Ni", "Ni", "Ni", "Ni", "Ta", "Ta", "Ta", "Ta", "Ta", "Ta", "Ta", "Ta", "Ta", "Ta", "Ta", "Ta", "Ta", "Ta", "Ta", "Ta", "Ta", "Ta", "Ta", "Ta", "Ni", "Ni", "Ni", "Ni", "Ni", "Ni", "Ni", "Ni", "Ni", "Ni", "Ta", "Ta", "Ta", "Ta", "Ta"], "cartesian_positions_angstrom": [[-8.978, -10.843, -14.902], [-9.03, -5.887, -14.918], [-3.508, -5.939, -14.916], [-4.883, -3.422, -14.928], [-3.532, -0.976, -14.899], [-0.703, -0.901, -14.892], [-7.699, -3.388, -14.901], [-7.649, -8.361, -14.862], [-11.818, -10.933, -14.844], [-4.827, -8.441, -14.81], [-6.282, -5.918, -13.5], [-2.097, -3.37, -13.488], [-6.284, -10.849, -13.434], [-6.254, -0.95, -13.441], [-10.463, -8.415, -13.418], [-8.341, -12.193, -12.728], [-4.214, -12.24, -12.698], [-8.382, -4.625, -12.71], [-2.097, -5.88, -12.66], [-10.17, -10.886, -12.595], [-4.16, -7.11, -12.609], [-4.207, -4.73, -12.605], [-8.283, -9.356, -12.584], [-2.238, -0.877, -12.584], [-4.277, -2.466, -12.593], [-6.343, -3.472, -12.561], [-6.174, -8.355, -12.448], [-8.404, -2.086, -12.401], [-8.343, -7.028, -12.37], [-4.11, -9.909, -12.348], [-6.623, -6.399, -10.444], [-5.805, -10.29, -10.382], [-6.728, -2.019, -10.378], [-1.697, -2.176, -10.373], [-10.028, -6.452, -10.257], [-10.861, -10.259, -10.248], [-6.298, -4.219, -9.02], [-6.232, -12.488, -9.0], [-10.478, -12.484, -8.911], [-2.057, -4.239, -8.905], [-6.247, -8.335, -8.786], [-10.431, -8.351, -8.645], [-8.298, -8.404, -7.274], [-8.323, -4.188, -7.394], [-4.21, -8.291, -7.264], [-4.207, -4.166, -7.488], [-4.157, -0.014, -7.49], [-0.029, 0.001, -7.39], [-8.34, -6.263, -5.892], [-8.348, -2.094, -5.919], [-4.181, -6.179, -5.886], [-4.175, -2.09, -5.967], [-8.341, -10.519, -5.893], [-4.18, -10.44, -5.893], [-6.262, -10.436, -4.428], [-6.262, -6.262, -4.428], [-10.436, -10.436, -4.428], [-2.087, -6.262, -4.428], [-2.087, -2.087, -4.428], [-6.262, -2.087, -4.428], [-6.262, -8.349, -2.952], [-6.262, -4.174, -2.952], [-10.436, -8.349, -2.952], [-2.087, -4.174, -2.952], [-6.262, -12.524, -2.952], [-10.436, -12.524, -2.952], [0.0, 0.0, -1.476], [-4.174, -8.349, -1.476], [-4.174, 0.0, -1.476], [-8.349, -8.349, -1.476], [-8.349, -4.174, -1.476], [-4.174, -4.174, -1.476], [-4.174, -10.436, 0.0], [-4.174, -6.262, 0.0], [-8.349, -10.436, 0.0], [-8.349, -6.262, 0.0], [-8.349, -2.087, 0.0], [-4.174, -2.087, 0.0], [-6.262, -2.087, 1.476], [-10.436, -10.436, 1.476], [-2.087, -2.087, 1.476], [-6.262, -10.436, 1.476], [-6.262, -6.262, 1.476], [-2.087, -6.262, 1.476], [-10.436, -12.524, 2.952], [-10.436, -8.349, 2.952], [-6.262, -12.524, 2.952], [-6.262, -8.349, 2.952], [-6.262, -4.174, 2.952], [-2.087, -4.174, 2.952], [-4.174, -4.174, 4.428], [-4.174, 0.0, 4.428], [-8.349, -4.174, 4.428], [0.0, 0.0, 4.428], [-4.174, -8.349, 4.428], [-8.349, -8.349, 4.428], [-4.144, -2.086, 5.838], [-8.311, -10.445, 5.926], [-8.288, -2.084, 5.918], [-4.202, -10.452, 5.927], [-4.222, -6.26, 5.92], [-8.404, -6.252, 5.917], [-2.143, -6.258, 7.408], [-2.084, -2.044, 7.303], [-6.327, -6.252, 7.386], [-6.154, -1.997, 7.361], [-10.436, -10.503, 7.351], [-6.251, -10.507, 7.498], [-10.417, -8.406, 8.792], [-2.1, -4.102, 8.783], [-6.177, 0.009, 8.937], [-6.282, -8.344, 8.936], [-2.148, -0.12, 8.963], [-6.201, -4.065, 8.946], [-8.267, -0.625, 10.315], [-8.463, -3.57, 10.334], [-8.454, -8.516, 10.428], [-3.893, -3.357, 10.438], [-3.965, -8.534, 10.448], [-5.385, -6.007, 10.571], [-4.194, -0.06, 10.663], [-4.955, -10.763, 11.221], [-7.967, -6.056, 11.243], [-4.326, -2.074, 12.615], [-6.498, -10.982, 12.703], [-4.379, -7.119, 12.699], [-8.531, -9.681, 12.711], [-6.423, -0.796, 12.716], [-2.271, -3.383, 12.724], [-10.62, -8.391, 12.717], [-4.367, -12.202, 12.756], [-8.562, -4.59, 12.77], [-6.432, -5.715, 12.853], [-10.53, -10.859, 12.886], [-6.358, -3.266, 12.894], [-2.321, -5.901, 12.888], [-2.263, -0.965, 12.923], [-6.469, -8.482, 12.949], [-8.531, -7.148, 13.581], [-4.348, -9.67, 13.582], [-8.491, -2.138, 13.649], [-4.328, -4.583, 13.695], [-8.514, -12.166, 13.715], [-11.296, -12.124, 15.089], [-5.77, -7.124, 15.083], [-5.758, -12.168, 15.097], [-1.575, -4.646, 15.096], [-5.735, -2.104, 15.106], [-2.963, -7.126, 15.093], [-9.921, -9.648, 15.107], [-2.94, -2.131, 15.122], [-7.11, -4.579, 15.114], [-7.116, -9.662, 15.118], [-4.345, -9.638, 16.398], [-8.522, -12.146, 16.464], [-4.342, -4.63, 16.453], [-8.515, -2.126, 16.437], [-8.529, -7.136, 16.403], [-4.35, -7.14, 17.255], [-8.525, -9.636, 17.268], [-4.346, -2.13, 17.273], [-4.347, -12.144, 17.254], [-8.522, -4.638, 17.262], [-10.613, -8.386, 17.274], [-6.43, -10.893, 17.279], [-2.254, -3.387, 17.285], [-6.437, -0.87, 17.281], [-6.438, -5.885, 17.269], [-2.255, -5.89, 18.06], [-6.433, -8.382, 18.05], [-2.254, -0.878, 18.053], [-10.618, -10.884, 18.05], [-6.435, -3.38, 18.06], [-5.003, -5.84, 19.459], [-9.183, -8.332, 19.458], [-5.004, -0.823, 19.448], [-5.005, -10.836, 19.445], [-9.173, -3.338, 19.457], [-3.689, -8.433, 19.46], [-7.872, -10.937, 19.452], [-3.69, -3.437, 19.454], [-7.872, -0.925, 19.446], [-7.858, -5.935, 19.46], [-6.433, -8.38, 20.864], [-10.621, -10.885, 20.852], [-6.432, -3.396, 20.86], [-2.268, -0.872, 20.846], [-2.248, -5.882, 20.869], [-6.423, -5.888, 21.656], [-10.607, -8.387, 21.646], [-6.442, -0.883, 21.607], [-6.442, -10.886, 21.616], [-2.261, -3.383, 21.622], [-4.339, -7.137, 21.662], [-8.531, -9.635, 21.641], [-4.353, -2.135, 21.63], [-4.362, -12.148, 21.624], [-8.508, -4.636, 21.664], [-4.341, -4.635, 22.499], [-8.501, -7.124, 22.503], [-8.534, -12.145, 22.448], [-4.359, -9.646, 22.493], [-8.526, -2.133, 22.45]]}, "structure_relaxed_in_r2scan": {"lattice_angstrom": [[-8.349, 0.0, 0.0], [-4.174, -12.523, 0.0], [-2.255, 3.774, 38.712]], "species": ["Ta", "Ta", "Ta", "Ta", "Ta", "Ta", "Ta", "Ta", "Ta", "Ta", "Ta", "Ta", "Ta", "Ta", "Ta", "P", "P", "P", "Ni", "Ni", "P", "Ni", "P", "Ni", "P", "Ni", "Ni", "Ni", "Ni", "Ni", "In", "In", "In", "In", "In", "In", "P", "P", "P", "P", "P", "P", "In", "In", "In", "In", "In", "In", "P", "P", "P", "P", "P", "P", "In", "In", "In", "In", "In", "In", "P", "P", "P", "P", "P", "P", "In", "In", "In", "In", "In", "In", "P", "P", "P", "P", "P", "P", "In", "In", "In", "In", "In", "In", "P", "P", "P", "P", "P", "P", "In", "In", "In", "In", "In", "In", "P", "P", "P", "P", "P", "P", "In", "In", "In", "In", "In", "In", "P", "P", "P", "P", "P", "P", "In", "In", "In", "In", "In", "In", "In", "P", "P", "Ni", "Ni", "Ni", "Ni", "Ni", "Ni", "Ni", "Ni", "Ni", "Ni", "P", "P", "P", "P", "P", "Ta", "Ta", "Ta", "Ta", "Ta", "Ta", "Ta", "Ta", "Ta", "Ta", "Ta", "Ta", "Ta", "Ta", "Ta", "Ta", "Ta", "Ta", "Ta", "Ta", "Ni", "Ni", "Ni", "Ni", "Ni", "Ni", "Ni", "Ni", "Ni", "Ni", "Ta", "Ta", "Ta", "Ta", "Ta", "Ta", "Ta", "Ta", "Ta", "Ta", "Ta", "Ta", "Ta", "Ta", "Ta", "Ta", "Ta", "Ta", "Ta", "Ta", "Ni", "Ni", "Ni", "Ni", "Ni", "Ni", "Ni", "Ni", "Ni", "Ni", "Ta", "Ta", "Ta", "Ta", "Ta"], "cartesian_positions_angstrom": [[-8.959, -10.843, -14.893], [-9.033, -5.881, -14.901], [-3.522, -5.939, -14.913], [-4.872, -3.422, -14.897], [-3.547, -0.957, -14.89], [-0.716, -0.883, -14.854], [-7.693, -3.389, -14.86], [-7.639, -8.367, -14.836], [-11.802, -10.942, -14.809], [-4.816, -8.442, -14.763], [-6.297, -5.906, -13.476], [-2.077, -3.396, -13.467], [-6.291, -10.879, -13.394], [-6.239, -0.897, -13.387], [-10.473, -8.403, -13.372], [-8.336, -12.173, -12.694], [-4.215, -12.236, -12.666], [-8.391, -4.646, -12.681], [-2.131, -5.883, -12.657], [-10.155, -10.86, -12.594], [-4.17, -7.069, -12.599], [-4.221, -4.696, -12.594], [-8.29, -9.376, -12.597], [-2.264, -0.912, -12.597], [-4.249, -2.414, -12.596], [-6.356, -3.462, -12.592], [-6.169, -8.344, -12.465], [-8.412, -2.094, -12.43], [-8.354, -7.037, -12.378], [-4.093, -9.866, -12.365], [-6.623, -6.388, -10.447], [-5.788, -10.294, -10.384], [-6.751, -2.033, -10.383], [-1.665, -2.132, -10.359], [-9.956, -6.454, -10.267], [-10.901, -10.311, -10.246], [-6.277, -4.216, -9.008], [-6.244, -12.472, -8.972], [-10.485, -12.504, -8.899], [-2.047, -4.233, -8.93], [-6.254, -8.333, -8.793], [-10.438, -8.366, -8.687], [-8.316, -8.405, -7.294], [-8.319, -4.188, -7.404], [-4.202, -8.291, -7.284], [-4.182, -4.17, -7.485], [-4.166, -0.013, -7.471], [-0.036, 0.002, -7.378], [-8.342, -6.262, -5.896], [-8.35, -2.098, -5.913], [-4.179, -6.187, -5.886], [-4.174, -2.094, -5.957], [-8.344, -10.507, -5.889], [-4.18, -10.437, -5.889], [-6.262, -10.436, -4.428], [-6.262, -6.262, -4.428], [-10.436, -10.436, -4.428], [-2.087, -6.262, -4.428], [-2.087, -2.087, -4.428], [-6.262, -2.087, -4.428], [-6.262, -8.349, -2.952], [-6.262, -4.174, -2.952], [-10.436, -8.349, -2.952], [-2.087, -4.174, -2.952], [-6.262, -12.524, -2.952], [-10.436, -12.524, -2.952], [0.0, 0.0, -1.476], [-4.174, -8.349, -1.476], [-4.174, 0.0, -1.476], [-8.349, -8.349, -1.476], [-8.349, -4.174, -1.476], [-4.174, -4.174, -1.476], [-4.174, -10.436, 0.0], [-4.174, -6.262, 0.0], [-8.349, -10.436, 0.0], [-8.349, -6.262, 0.0], [-8.349, -2.087, 0.0], [-4.174, -2.087, 0.0], [-6.262, -2.087, 1.476], [-10.436, -10.436, 1.476], [-2.087, -2.087, 1.476], [-6.262, -10.436, 1.476], [-6.262, -6.262, 1.476], [-2.087, -6.262, 1.476], [-10.436, -12.524, 2.952], [-10.436, -8.349, 2.952], [-6.262, -12.524, 2.952], [-6.262, -8.349, 2.952], [-6.262, -4.174, 2.952], [-2.087, -4.174, 2.952], [-4.174, -4.174, 4.428], [-4.174, 0.0, 4.428], [-8.349, -4.174, 4.428], [0.0, 0.0, 4.428], [-4.174, -8.349, 4.428], [-8.349, -8.349, 4.428], [-4.148, -2.087, 5.84], [-8.306, -10.441, 5.932], [-8.288, -2.08, 5.92], [-4.205, -10.445, 5.924], [-4.238, -6.255, 5.926], [-8.411, -6.251, 5.926], [-2.158, -6.249, 7.407], [-2.088, -2.043, 7.305], [-6.343, -6.245, 7.413], [-6.153, -1.976, 7.368], [-10.439, -10.486, 7.345], [-6.24, -10.492, 7.508], [-10.441, -8.39, 8.797], [-2.113, -4.101, 8.796], [-6.16, 0.035, 8.933], [-6.28, -8.336, 8.981], [-2.143, -0.116, 8.956], [-6.216, -4.034, 8.958], [-8.257, -0.58, 10.304], [-8.474, -3.571, 10.346], [-8.487, -8.532, 10.444], [-3.911, -3.298, 10.427], [-3.959, -8.541, 10.486], [-5.354, -5.97, 10.594], [-4.181, 0.058, 10.693], [-4.999, -10.763, 11.187], [-7.947, -6.064, 11.223], [-4.311, -2.068, 12.627], [-6.498, -10.954, 12.732], [-4.374, -7.112, 12.74], [-8.572, -9.729, 12.718], [-6.417, -0.815, 12.705], [-2.244, -3.375, 12.716], [-10.623, -8.353, 12.744], [-4.369, -12.186, 12.758], [-8.537, -4.61, 12.78], [-6.43, -5.782, 12.877], [-10.562, -10.92, 12.876], [-6.342, -3.28, 12.875], [-2.282, -5.888, 12.857], [-2.25, -0.959, 12.899], [-6.471, -8.506, 12.933], [-8.511, -7.164, 13.536], [-4.334, -9.664, 13.526], [-8.473, -2.136, 13.579], [-4.307, -4.587, 13.634], [-8.502, -12.173, 13.678], [-11.293, -12.139, 15.071], [-5.764, -7.135, 15.074], [-5.753, -12.179, 15.068], [-1.562, -4.648, 15.063], [-5.731, -2.104, 15.068], [-2.941, -7.128, 15.062], [-9.926, -9.657, 15.071], [-2.926, -2.145, 15.082], [-7.099, -4.583, 15.082], [-7.111, -9.672, 15.104], [-4.341, -9.639, 16.369], [-8.514, -12.154, 16.444], [-4.333, -4.631, 16.417], [-8.508, -2.129, 16.387], [-8.526, -7.15, 16.378], [-4.339, -7.142, 17.243], [-8.527, -9.64, 17.257], [-4.338, -2.133, 17.252], [-4.342, -12.141, 17.237], [-8.514, -4.642, 17.24], [-10.61, -8.39, 17.256], [-6.425, -10.897, 17.272], [-2.242, -3.388, 17.268], [-6.434, -0.876, 17.268], [-6.429, -5.889, 17.254], [-2.247, -5.892, 18.061], [-6.429, -8.389, 18.053], [-2.241, -0.884, 18.054], [-10.616, -10.89, 18.058], [-6.434, -3.381, 18.056], [-4.992, -5.862, 19.47], [-9.171, -8.346, 19.468], [-4.996, -0.841, 19.456], [-4.999, -10.858, 19.462], [-9.161, -3.355, 19.464], [-3.684, -8.426, 19.47], [-7.869, -10.925, 19.467], [-3.689, -3.425, 19.456], [-7.875, -0.912, 19.45], [-7.85, -5.926, 19.466], [-6.427, -8.385, 20.867], [-10.614, -10.893, 20.86], [-6.424, -3.411, 20.859], [-2.263, -0.875, 20.847], [-2.242, -5.873, 20.874], [-6.416, -5.893, 21.692], [-10.598, -8.386, 21.666], [-6.44, -0.889, 21.624], [-6.434, -10.89, 21.662], [-2.258, -3.383, 21.649], [-4.33, -7.136, 21.696], [-8.524, -9.636, 21.677], [-4.35, -2.138, 21.661], [-4.358, -12.146, 21.666], [-8.501, -4.639, 21.701], [-4.345, -4.634, 22.54], [-8.495, -7.137, 22.533], [-8.528, -12.147, 22.483], [-4.351, -9.637, 22.528], [-8.523, -2.132, 22.482]]}}, {"contact_face": "(110)", "contact_strains_percent": [3.4, -4.6], "area_angstrom2": 104.6, "formula": "In49Ni40P54Ta60", "electron_barrier_eV": 0.38, "hole_barrier_eV": 0.96, "interface_energy_J_per_m2": 0.16, "k_mesh": [4, 2, 1], "largest_force_eV_per_angstrom": 0.058, "relaxation_settled": true, "thickest_mixed_layer_angstrom": 0.4, "contact_atoms": 100, "contact_atoms_over_3.6_angstrom_from_the_semiconductors": 50, "structure_from_the_learned_potential": {"lattice_angstrom": [[-8.349, 0.0, 0.0], [-4.174, -12.523, 0.0], [2.184, -2.169, 39.055]], "species": ["Ta", "Ta", "Ta", "Ta", "Ta", "Ta", "Ta", "Ta", "Ta", "Ta", "Ta", "Ta", "Ta", "Ta", "Ta", "P", "P", "P", "P", "P", "Ni", "Ni", "Ni", "Ni", "Ni", "Ni", "Ni", "Ni", "Ni", "Ni", "P", "In", "In", "In", "In", "In", "In", "P", "P", "P", "P", "P", "P", "In", "In", "In", "In", "In", "In", "P", "P", "P", "P", "P", "P", "In", "In", "In", "In", "In", "In", "P", "P", "P", "P", "P", "P", "In", "In", "In", "In", "In", "In", "P", "P", "P", "P", "P", "P", "In", "In", "In", "In", "In", "In", "P", "P", "P", "P", "P", "P", "In", "In", "In", "In", "In", "In", "P", "P", "P", "P", "P", "P", "In", "In", "In", "In", "In", "In", "P", "P", "P", "P", "P", "P", "In", "In", "In", "In", "In", "In", "In", "P", "Ni", "Ni", "Ni", "Ni", "Ni", "Ni", "Ni", "Ni", "Ni", "Ni", "P", "P", "P", "P", "P", "Ta", "Ta", "Ta", "Ta", "Ta", "Ta", "Ta", "Ta", "Ta", "Ta", "Ta", "Ta", "Ta", "Ta", "Ta", "Ta", "Ta", "Ta", "Ta", "Ta", "Ni", "Ni", "Ni", "Ni", "Ni", "Ni", "Ni", "Ni", "Ni", "Ni", "Ta", "Ta", "Ta", "Ta", "Ta", "Ta", "Ta", "Ta", "Ta", "Ta", "Ta", "Ta", "Ta", "Ta", "Ta", "Ta", "Ta", "Ta", "Ta", "Ta", "Ni", "Ni", "Ni", "Ni", "Ni", "Ni", "Ni", "Ni", "Ni", "Ni", "Ta", "Ta", "Ta", "Ta", "Ta"], "cartesian_positions_angstrom": [[-2.992, -6.111, -15.187], [-5.771, -6.114, -15.185], [-11.342, -11.125, -15.168], [-5.766, -11.124, -15.165], [-9.954, -8.612, -15.154], [-7.162, -8.614, -15.151], [-1.593, -3.608, -15.142], [-7.16, -3.606, -15.141], [-2.991, -1.116, -15.123], [-5.765, -1.116, -15.121], [-4.378, -3.612, -13.85], [-4.386, -8.62, -13.788], [-8.557, -11.06, -13.72], [-8.56, -6.111, -13.686], [-8.542, -1.115, -13.67], [-8.544, -3.64, -12.924], [-4.382, -6.141, -12.939], [-4.383, -0.973, -12.911], [-8.558, -8.592, -12.919], [-4.376, -11.111, -12.906], [-10.666, -9.868, -12.839], [-6.455, -9.878, -12.834], [-6.49, -12.358, -12.795], [-10.673, -7.352, -12.814], [-6.454, -7.357, -12.809], [-6.461, -4.897, -12.794], [-10.614, -12.344, -12.773], [-2.303, -4.896, -12.792], [-2.26, -2.373, -12.763], [-6.471, -2.365, -12.75], [-4.313, -2.699, -11.522], [-10.158, -6.223, -10.514], [-10.261, -10.563, -10.468], [-6.671, -6.227, -10.46], [-6.558, -10.513, -10.422], [-1.788, -2.002, -10.312], [-6.693, -2.04, -10.244], [-10.367, -8.369, -9.0], [-6.297, -8.349, -8.963], [-2.013, -4.192, -8.898], [-6.356, -4.215, -8.852], [-6.248, -12.479, -8.805], [-10.434, -12.494, -8.794], [-8.347, -8.366, -7.404], [-8.372, -4.211, -7.302], [-4.151, -8.321, -7.501], [-4.175, -4.202, -7.468], [-4.168, -0.035, -7.322], [0.005, 0.069, -7.306], [-8.352, -6.31, -5.881], [-8.35, -2.07, -5.9], [-4.17, -6.27, -5.949], [-4.172, -2.145, -5.916], [-8.347, -10.441, -5.904], [-4.172, -10.352, -5.907], [-6.262, -10.436, -4.428], [-6.262, -6.262, -4.428], [-10.436, -10.436, -4.428], [-2.087, -6.262, -4.428], [-2.087, -2.087, -4.428], [-6.262, -2.087, -4.428], [-6.262, -8.349, -2.952], [-6.262, -4.174, -2.952], [-10.436, -8.349, -2.952], [-2.087, -4.174, -2.952], [-6.262, -12.524, -2.952], [-10.436, -12.524, -2.952], [0.0, 0.0, -1.476], [-4.174, -8.349, -1.476], [-4.174, 0.0, -1.476], [-8.349, -8.349, -1.476], [-8.349, -4.174, -1.476], [-4.174, -4.174, -1.476], [-4.174, -10.436, 0.0], [-4.174, -6.262, 0.0], [-8.349, -10.436, 0.0], [-8.349, -6.262, 0.0], [-8.349, -2.087, 0.0], [-4.174, -2.087, 0.0], [-6.262, -2.087, 1.476], [-10.436, -10.436, 1.476], [-2.087, -2.087, 1.476], [-6.262, -10.436, 1.476], [-6.262, -6.262, 1.476], [-2.087, -6.262, 1.476], [-10.436, -12.524, 2.952], [-10.436, -8.349, 2.952], [-6.262, -12.524, 2.952], [-6.262, -8.349, 2.952], [-6.262, -4.174, 2.952], [-2.087, -4.174, 2.952], [-4.174, -4.174, 4.428], [-4.174, 0.0, 4.428], [-8.349, -4.174, 4.428], [0.0, 0.0, 4.428], [-4.174, -8.349, 4.428], [-8.349, -8.349, 4.428], [-4.171, -2.1, 5.864], [-8.376, -10.437, 5.928], [-8.365, -2.094, 5.88], [-4.14, -10.438, 5.936], [-4.172, -6.254, 5.922], [-8.349, -6.251, 5.916], [-2.083, -6.22, 7.407], [-2.105, -2.054, 7.336], [-6.264, -6.254, 7.401], [-6.26, -2.075, 7.302], [-10.43, -10.45, 7.509], [-6.261, -10.459, 7.363], [-6.259, -8.369, 8.838], [-6.322, -4.121, 8.818], [-2.111, -0.023, 8.846], [-6.228, -0.113, 8.89], [-10.395, -8.267, 8.957], [-2.135, -4.106, 8.966], [-8.409, -0.454, 10.333], [-8.262, -3.525, 10.394], [-4.396, -3.573, 10.397], [-4.121, -0.404, 10.405], [-4.255, -8.39, 10.418], [-8.229, -8.335, 10.468], [-2.183, -5.899, 11.032], [-11.559, -10.713, 11.344], [-4.247, -2.052, 12.604], [-8.393, -1.998, 12.611], [-8.514, -7.016, 12.719], [-4.172, -7.045, 12.717], [-8.464, -9.51, 12.776], [-8.49, -4.534, 12.772], [-4.403, -11.99, 12.771], [-4.219, -4.559, 12.78], [-8.448, -12.064, 12.805], [-4.377, -9.517, 12.815], [-6.349, -5.786, 12.872], [-6.489, -10.778, 12.912], [-2.169, -3.249, 12.959], [-6.293, -0.851, 12.951], [-10.496, -8.272, 13.056], [-10.552, -10.817, 13.674], [-6.392, -8.236, 13.702], [-6.351, -3.322, 13.69], [-2.195, -0.776, 13.721], [-2.18, -5.753, 13.901], [-7.774, -0.769, 15.096], [-4.972, -5.791, 15.138], [-7.748, -5.777, 15.142], [-5.009, -10.789, 15.128], [-9.121, -3.253, 15.139], [-3.584, -3.275, 15.148], [-4.966, -0.804, 15.149], [-3.607, -8.291, 15.174], [-7.779, -10.792, 15.169], [-9.14, -8.276, 15.207], [-2.191, -0.772, 16.492], [-10.553, -10.8, 16.479], [-6.372, -8.278, 16.486], [-2.188, -5.775, 16.585], [-6.361, -3.278, 16.467], [-4.283, -2.025, 17.328], [-4.284, -12.046, 17.312], [-8.454, -9.544, 17.344], [-4.291, -7.037, 17.341], [-8.442, -4.516, 17.33], [-8.461, -12.049, 17.331], [-4.293, -9.546, 17.326], [-8.444, -7.033, 17.351], [-4.285, -4.521, 17.332], [-8.446, -2.018, 17.314], [-6.372, -0.774, 18.115], [-6.368, -10.796, 18.122], [-10.547, -8.302, 18.126], [-6.365, -5.771, 18.12], [-2.188, -3.259, 18.128], [-5.028, -3.272, 19.53], [-0.851, -0.774, 19.523], [-9.204, -10.798, 19.527], [-5.029, -8.291, 19.525], [-9.198, -5.772, 19.533], [-3.537, -0.778, 19.528], [-11.889, -10.799, 19.522], [-7.71, -8.29, 19.53], [-3.539, -5.777, 19.531], [-7.71, -3.269, 19.528], [-2.192, -3.265, 20.934], [-6.37, -0.782, 20.936], [-6.369, -10.788, 20.937], [-10.545, -8.291, 20.924], [-6.367, -5.768, 20.944], [-4.286, -4.518, 21.729], [-8.458, -2.026, 21.729], [-8.453, -12.046, 21.718], [-4.289, -9.538, 21.712], [-8.445, -7.033, 21.712], [-4.28, -2.027, 21.729], [-4.288, -12.047, 21.718], [-8.453, -9.538, 21.713], [-4.295, -7.034, 21.713], [-8.45, -4.518, 21.73], [-6.368, -3.275, 22.596], [-2.195, -0.767, 22.573], [-10.547, -10.798, 22.528], [-6.37, -8.285, 22.585], [-2.194, -5.784, 22.482]]}, "structure_relaxed_in_r2scan": {"lattice_angstrom": [[-8.349, 0.0, 0.0], [-4.174, -12.523, 0.0], [2.19, -2.15, 39.057]], "species": ["Ta", "Ta", "Ta", "Ta", "Ta", "Ta", "Ta", "Ta", "Ta", "Ta", "Ta", "Ta", "Ta", "Ta", "Ta", "P", "P", "P", "P", "P", "Ni", "Ni", "Ni", "Ni", "Ni", "Ni", "Ni", "Ni", "Ni", "Ni", "P", "In", "In", "In", "In", "In", "In", "P", "P", "P", "P", "P", "P", "In", "In", "In", "In", "In", "In", "P", "P", "P", "P", "P", "P", "In", "In", "In", "In", "In", "In", "P", "P", "P", "P", "P", "P", "In", "In", "In", "In", "In", "In", "P", "P", "P", "P", "P", "P", "In", "In", "In", "In", "In", "In", "P", "P", "P", "P", "P", "P", "In", "In", "In", "In", "In", "In", "P", "P", "P", "P", "P", "P", "In", "In", "In", "In", "In", "In", "P", "P", "P", "P", "P", "P", "In", "In", "In", "In", "In", "In", "In", "P", "Ni", "Ni", "Ni", "Ni", "Ni", "Ni", "Ni", "Ni", "Ni", "Ni", "P", "P", "P", "P", "P", "Ta", "Ta", "Ta", "Ta", "Ta", "Ta", "Ta", "Ta", "Ta", "Ta", "Ta", "Ta", "Ta", "Ta", "Ta", "Ta", "Ta", "Ta", "Ta", "Ta", "Ni", "Ni", "Ni", "Ni", "Ni", "Ni", "Ni", "Ni", "Ni", "Ni", "Ta", "Ta", "Ta", "Ta", "Ta", "Ta", "Ta", "Ta", "Ta", "Ta", "Ta", "Ta", "Ta", "Ta", "Ta", "Ta", "Ta", "Ta", "Ta", "Ta", "Ni", "Ni", "Ni", "Ni", "Ni", "Ni", "Ni", "Ni", "Ni", "Ni", "Ta", "Ta", "Ta", "Ta", "Ta"], "cartesian_positions_angstrom": [[-3.003, -6.121, -15.112], [-5.767, -6.123, -15.116], [-11.348, -11.153, -15.105], [-5.766, -11.156, -15.105], [-9.943, -8.621, -15.098], [-7.174, -8.625, -15.096], [-1.59, -3.622, -15.095], [-7.174, -3.623, -15.097], [-2.992, -1.122, -15.064], [-5.768, -1.123, -15.066], [-4.381, -3.686, -13.782], [-4.385, -8.641, -13.746], [-8.556, -11.077, -13.595], [-8.561, -6.14, -13.57], [-8.547, -1.148, -13.558], [-8.55, -3.661, -12.885], [-4.389, -6.18, -12.837], [-4.384, -1.005, -12.864], [-8.561, -8.615, -12.891], [-4.378, -11.114, -12.838], [-10.689, -9.891, -12.832], [-6.432, -9.902, -12.83], [-6.457, -12.376, -12.732], [-10.698, -7.361, -12.807], [-6.436, -7.372, -12.809], [-6.468, -4.901, -12.788], [-10.651, -12.362, -12.725], [-2.308, -4.902, -12.785], [-2.309, -2.377, -12.767], [-6.43, -2.367, -12.756], [-4.318, -2.715, -11.476], [-10.135, -6.221, -10.511], [-10.263, -10.565, -10.461], [-6.693, -6.225, -10.468], [-6.554, -10.525, -10.418], [-1.759, -1.938, -10.347], [-6.727, -1.975, -10.268], [-10.391, -8.364, -9.006], [-6.288, -8.346, -8.98], [-2.031, -4.158, -8.936], [-6.348, -4.186, -8.897], [-6.249, -12.469, -8.783], [-10.435, -12.483, -8.774], [-8.346, -8.363, -7.428], [-8.373, -4.21, -7.347], [-4.158, -8.319, -7.504], [-4.178, -4.193, -7.494], [-4.166, -0.03, -7.316], [0.006, 0.07, -7.297], [-8.354, -6.301, -5.899], [-8.351, -2.085, -5.904], [-4.171, -6.26, -5.955], [-4.174, -2.144, -5.917], [-8.348, -10.425, -5.903], [-4.173, -10.349, -5.9], [-6.262, -10.436, -4.428], [-6.262, -6.262, -4.428], [-10.436, -10.436, -4.428], [-2.087, -6.262, -4.428], [-2.087, -2.087, -4.428], [-6.262, -2.087, -4.428], [-6.262, -8.349, -2.952], [-6.262, -4.174, -2.952], [-10.436, -8.349, -2.952], [-2.087, -4.174, -2.952], [-6.262, -12.524, -2.952], [-10.436, -12.524, -2.952], [0.0, 0.0, -1.476], [-4.174, -8.349, -1.476], [-4.174, 0.0, -1.476], [-8.349, -8.349, -1.476], [-8.349, -4.174, -1.476], [-4.174, -4.174, -1.476], [-4.174, -10.436, 0.0], [-4.174, -6.262, 0.0], [-8.349, -10.436, 0.0], [-8.349, -6.262, 0.0], [-8.349, -2.087, 0.0], [-4.174, -2.087, 0.0], [-6.262, -2.087, 1.476], [-10.436, -10.436, 1.476], [-2.087, -2.087, 1.476], [-6.262, -10.436, 1.476], [-6.262, -6.262, 1.476], [-2.087, -6.262, 1.476], [-10.436, -12.524, 2.952], [-10.436, -8.349, 2.952], [-6.262, -12.524, 2.952], [-6.262, -8.349, 2.952], [-6.262, -4.174, 2.952], [-2.087, -4.174, 2.952], [-4.174, -4.174, 4.428], [-4.174, 0.0, 4.428], [-8.349, -4.174, 4.428], [0.0, 0.0, 4.428], [-4.174, -8.349, 4.428], [-8.349, -8.349, 4.428], [-4.174, -2.099, 5.87], [-8.385, -10.438, 5.924], [-8.361, -2.093, 5.888], [-4.145, -10.439, 5.932], [-4.173, -6.254, 5.921], [-8.352, -6.254, 5.911], [-2.081, -6.236, 7.406], [-2.106, -2.039, 7.346], [-6.269, -6.265, 7.395], [-6.255, -2.08, 7.33], [-10.435, -10.478, 7.503], [-6.268, -10.456, 7.357], [-6.275, -8.368, 8.844], [-6.32, -4.145, 8.827], [-2.131, -0.008, 8.855], [-6.243, -0.11, 8.92], [-10.411, -8.299, 8.954], [-2.131, -4.116, 8.966], [-8.449, -0.462, 10.34], [-8.246, -3.56, 10.419], [-4.399, -3.59, 10.412], [-4.126, -0.444, 10.429], [-4.277, -8.366, 10.42], [-8.241, -8.305, 10.478], [-2.171, -5.889, 11.028], [-11.59, -10.715, 11.328], [-4.252, -2.074, 12.614], [-8.389, -1.962, 12.618], [-8.505, -6.977, 12.72], [-4.148, -7.092, 12.725], [-8.432, -9.485, 12.792], [-8.518, -4.478, 12.804], [-4.398, -11.993, 12.79], [-4.233, -4.575, 12.8], [-8.445, -12.079, 12.82], [-4.42, -9.555, 12.824], [-6.355, -5.782, 12.882], [-6.509, -10.775, 12.865], [-2.188, -3.248, 12.943], [-6.285, -0.842, 12.915], [-10.475, -8.263, 13.024], [-10.525, -10.797, 13.61], [-6.384, -8.219, 13.665], [-6.353, -3.321, 13.648], [-2.2, -0.783, 13.672], [-2.182, -5.754, 13.85], [-7.759, -0.746, 15.071], [-4.983, -5.801, 15.129], [-7.741, -5.766, 15.132], [-5.03, -10.785, 15.086], [-9.138, -3.24, 15.118], [-3.579, -3.273, 15.128], [-4.978, -0.785, 15.123], [-3.595, -8.306, 15.138], [-7.766, -10.785, 15.154], [-9.141, -8.275, 15.172], [-2.194, -0.779, 16.464], [-10.544, -10.784, 16.425], [-6.369, -8.284, 16.463], [-2.191, -5.762, 16.561], [-6.364, -3.274, 16.439], [-4.287, -2.018, 17.331], [-4.281, -12.037, 17.295], [-8.453, -9.545, 17.343], [-4.287, -7.04, 17.334], [-8.442, -4.508, 17.323], [-8.459, -12.042, 17.326], [-4.29, -9.55, 17.32], [-8.443, -7.032, 17.347], [-4.289, -4.512, 17.326], [-8.444, -2.01, 17.317], [-6.372, -0.757, 18.128], [-6.364, -10.796, 18.157], [-10.546, -8.312, 18.147], [-6.364, -5.771, 18.148], [-2.189, -3.253, 18.162], [-5.011, -3.266, 19.553], [-0.84, -0.762, 19.541], [-9.192, -10.792, 19.554], [-5.014, -8.283, 19.543], [-9.191, -5.766, 19.55], [-3.545, -0.771, 19.55], [-11.897, -10.798, 19.539], [-7.72, -8.286, 19.55], [-3.542, -5.775, 19.549], [-7.722, -3.269, 19.548], [-2.192, -3.258, 20.952], [-6.369, -0.799, 20.94], [-6.368, -10.782, 20.962], [-10.544, -8.28, 20.923], [-6.367, -5.77, 20.956], [-4.294, -4.514, 21.768], [-8.458, -2.024, 21.773], [-8.452, -12.048, 21.767], [-4.288, -9.532, 21.754], [-8.438, -7.031, 21.757], [-4.276, -2.022, 21.779], [-4.282, -12.048, 21.766], [-8.451, -9.533, 21.76], [-4.296, -7.032, 21.757], [-8.441, -4.514, 21.772], [-6.366, -3.268, 22.677], [-2.192, -0.762, 22.65], [-10.545, -10.788, 22.569], [-6.369, -8.285, 22.67], [-2.193, -5.784, 22.536]]}}, {"contact_face": "(110)", "contact_strains_percent": [6.7, -3.6], "area_angstrom2": 87.1, "formula": "In40Ni30P45Ta49", "electron_barrier_eV": 0.45, "hole_barrier_eV": 0.89, "interface_energy_J_per_m2": -0.1, "rough_electron_barriers_at_the_semiconductors_upper_and_lower_faces_from_the_field_in_its_middle_eV": [0.53, 0.37], "k_mesh": [4, 4, 1], "largest_force_eV_per_angstrom": 0.096, "relaxation_settled": true, "thickest_mixed_layer_angstrom": 1.1, "contact_atoms": 79, "contact_atoms_over_3.6_angstrom_from_the_semiconductors": 40, "structure_from_the_learned_potential": {"lattice_angstrom": [[4.174, 8.349, 0.0], [-8.349, 4.174, 0.0], [2.05, 2.663, 38.076]], "species": ["Ta", "Ta", "Ta", "Ta", "Ta", "Ta", "Ta", "Ta", "Ta", "Ta", "Ta", "Ta", "P", "Ni", "P", "P", "Ni", "P", "Ni", "P", "Ni", "Ni", "Ni", "Ta", "Ni", "In", "In", "In", "In", "In", "P", "P", "P", "P", "P", "In", "In", "In", "In", "In", "P", "P", "P", "P", "P", "In", "In", "In", "In", "In", "P", "P", "P", "P", "P", "In", "In", "In", "In", "In", "P", "P", "P", "P", "P", "In", "In", "In", "In", "In", "P", "P", "P", "P", "P", "In", "In", "In", "In", "In", "P", "P", "P", "P", "P", "In", "In", "In", "In", "In", "P", "P", "P", "P", "P", "In", "In", "In", "In", "In", "Ni", "Ni", "Ni", "Ni", "Ni", "P", "P", "P", "Ni", "Ni", "P", "P", "Ta", "Ta", "Ta", "Ta", "Ta", "Ta", "Ta", "Ta", "Ta", "Ta", "Ta", "Ta", "Ta", "Ta", "Ta", "Ta", "Ni", "Ni", "Ni", "Ni", "Ni", "Ni", "Ni", "Ni", "Ta", "Ta", "Ta", "Ta", "Ta", "Ta", "Ta", "Ta", "Ta", "Ta", "Ta", "Ta", "Ta", "Ta", "Ta", "Ta", "Ni", "Ni", "Ni", "Ni", "Ni", "Ni", "Ni", "Ni", "Ta", "Ta", "Ta", "Ta"], "cartesian_positions_angstrom": [[-0.588, 9.614, -14.959], [-3.453, 9.14, -14.944], [0.66, 6.935, -14.899], [3.507, 7.454, -14.908], [0.678, 1.749, -14.81], [-3.466, 3.845, -14.811], [-0.666, 4.373, -14.777], [-4.793, 6.459, -14.668], [-6.374, 3.332, -13.526], [2.135, 4.671, -13.405], [-1.973, 6.764, -13.429], [-1.918, 1.668, -13.398], [0.08, 8.393, -12.811], [2.001, 7.315, -12.68], [-4.494, 4.587, -12.622], [0.155, 3.261, -12.597], [-1.961, 9.301, -12.612], [-3.906, 8.271, -12.607], [-6.464, 5.946, -12.551], [-0.073, 0.194, -12.582], [-4.184, 10.438, -12.387], [-4.173, 2.38, -12.353], [0.053, 5.648, -12.294], [-2.099, 4.191, -11.914], [-4.033, 6.379, -11.728], [2.08, 6.062, -10.463], [-2.113, 10.592, -10.436], [-1.767, 6.567, -10.367], [-2.522, 1.775, -10.374], [-5.969, 6.346, -10.075], [-2.09, 4.134, -9.131], [2.045, 8.174, -8.872], [-2.027, 8.513, -8.819], [-6.309, 4.171, -8.794], [2.098, 4.241, -8.7], [0.018, 8.346, -7.318], [-4.126, 4.159, -7.471], [-4.108, 8.359, -7.328], [-0.058, 0.004, -7.371], [-0.101, 4.162, -7.443], [-4.151, 2.116, -5.908], [-4.154, 6.225, -5.93], [-4.173, 10.452, -5.882], [-0.02, 2.101, -5.921], [-0.022, 6.226, -5.908], [2.087, 6.262, -4.428], [-2.087, 2.087, -4.428], [-2.087, 6.262, -4.428], [-2.087, 10.436, -4.428], [-6.262, 6.262, -4.428], [2.087, 8.349, -2.952], [-2.087, 4.174, -2.952], [-2.087, 8.349, -2.952], [-6.262, 4.174, -2.952], [2.087, 4.174, -2.952], [-4.174, 8.349, -1.476], [0.0, 0.0, -1.476], [0.0, 4.174, -1.476], [0.0, 8.349, -1.476], [-4.174, 4.174, -1.476], [-4.174, 10.436, 0.0], [0.0, 2.087, 0.0], [0.0, 6.262, 0.0], [-4.174, 2.087, 0.0], [-4.174, 6.262, 0.0], [-2.087, 6.262, 1.476], [-2.087, 10.436, 1.476], [-6.262, 6.262, 1.476], [2.087, 6.262, 1.476], [-2.087, 2.087, 1.476], [-2.087, 8.349, 2.952], [-6.262, 4.174, 2.952], [2.087, 4.174, 2.952], [2.087, 8.349, 2.952], [-2.087, 4.174, 2.952], [0.0, 4.174, 4.428], [0.0, 8.349, 4.428], [-4.174, 4.174, 4.428], [-4.174, 8.349, 4.428], [0.0, 0.0, 4.428], [0.034, 6.253, 5.9], [-4.184, 2.09, 5.908], [-4.177, 6.261, 5.916], [-4.16, 10.433, 5.905], [-0.035, 2.094, 5.899], [-6.301, 6.27, 7.365], [2.118, 6.222, 7.395], [-2.115, 2.13, 7.402], [-2.055, 6.251, 7.361], [-2.086, 10.438, 7.405], [2.087, 8.347, 8.832], [-2.062, 8.333, 8.859], [-6.294, 4.188, 8.863], [-6.217, 8.318, 8.908], [-2.131, 4.209, 8.913], [0.012, 8.221, 10.354], [-0.02, 0.113, 10.363], [0.003, 4.223, 10.378], [-4.114, 7.808, 10.389], [-4.245, 4.711, 10.397], [2.076, 8.342, 12.352], [0.114, 6.725, 12.378], [-0.133, 1.593, 12.403], [-2.071, 7.988, 12.423], [-6.291, 4.53, 12.433], [-6.516, 6.832, 12.502], [-2.097, 10.431, 12.529], [-1.864, 5.677, 12.509], [-4.154, 9.18, 12.561], [-4.215, 3.332, 12.569], [-2.175, 2.392, 12.64], [2.16, 5.949, 12.638], [-4.187, 6.261, 13.052], [-0.018, 4.165, 13.268], [-0.037, 9.225, 13.402], [-4.159, 11.632, 13.405], [-5.64, 8.544, 14.656], [-2.733, 3.971, 14.662], [-5.601, 3.375, 14.796], [-2.774, 9.134, 14.791], [-1.395, 6.633, 14.793], [-6.971, 5.884, 14.8], [1.439, 7.042, 14.838], [-1.462, 1.293, 14.844], [-4.179, 6.262, 15.958], [-0.023, 9.359, 16.122], [-0.006, 4.174, 16.026], [-4.173, 11.494, 16.125], [-2.114, 7.822, 16.9], [-2.097, 2.634, 16.857], [2.082, 5.703, 16.854], [-6.256, 4.684, 16.903], [-4.206, 8.845, 16.846], [-4.16, 3.66, 16.846], [-0.01, 6.766, 16.911], [-0.008, 1.569, 16.916], [-2.106, 10.412, 17.633], [-2.096, 5.234, 17.578], [2.07, 8.325, 17.642], [-6.253, 7.309, 17.58], [-4.827, 10.166, 19.016], [-4.805, 4.989, 18.962], [-0.667, 8.091, 19.027], [-0.646, 2.914, 18.98], [-3.547, 7.548, 19.013], [-3.55, 2.296, 18.972], [0.648, 5.456, 19.004], [-7.733, 4.383, 18.993], [-6.265, 7.325, 20.367], [-2.115, 10.4, 20.401], [-2.074, 5.241, 20.364], [2.066, 8.313, 20.407], [-4.172, 8.861, 21.192], [-4.181, 3.631, 21.042], [-0.008, 6.781, 21.138], [-0.019, 1.558, 21.078], [2.088, 5.735, 21.155], [-6.28, 4.687, 21.047], [-2.108, 7.829, 21.186], [-2.092, 2.592, 21.075], [-4.187, 11.46, 21.955], [-4.201, 6.221, 21.858], [-0.03, 9.359, 21.93], [0.016, 4.214, 21.924]]}, "structure_relaxed_in_r2scan": {"lattice_angstrom": [[4.174, 8.349, 0.0], [-8.349, 4.174, 0.0], [2.031, 2.66, 38.148]], "species": ["Ta", "Ta", "Ta", "Ta", "Ta", "Ta", "Ta", "Ta", "Ta", "Ta", "Ta", "Ta", "P", "Ni", "P", "P", "Ni", "P", "Ni", "P", "Ni", "Ni", "Ni", "Ta", "Ni", "In", "In", "In", "In", "In", "P", "P", "P", "P", "P", "In", "In", "In", "In", "In", "P", "P", "P", "P", "P", "In", "In", "In", "In", "In", "P", "P", "P", "P", "P", "In", "In", "In", "In", "In", "P", "P", "P", "P", "P", "In", "In", "In", "In", "In", "P", "P", "P", "P", "P", "In", "In", "In", "In", "In", "P", "P", "P", "P", "P", "In", "In", "In", "In", "In", "P", "P", "P", "P", "P", "In", "In", "In", "In", "In", "Ni", "Ni", "Ni", "Ni", "Ni", "P", "P", "P", "Ni", "Ni", "P", "P", "Ta", "Ta", "Ta", "Ta", "Ta", "Ta", "Ta", "Ta", "Ta", "Ta", "Ta", "Ta", "Ta", "Ta", "Ta", "Ta", "Ni", "Ni", "Ni", "Ni", "Ni", "Ni", "Ni", "Ni", "Ta", "Ta", "Ta", "Ta", "Ta", "Ta", "Ta", "Ta", "Ta", "Ta", "Ta", "Ta", "Ta", "Ta", "Ta", "Ta", "Ni", "Ni", "Ni", "Ni", "Ni", "Ni", "Ni", "Ni", "Ta", "Ta", "Ta", "Ta"], "cartesian_positions_angstrom": [[-0.568, 9.606, -14.956], [-3.422, 9.133, -14.958], [0.698, 6.944, -14.903], [3.547, 7.476, -14.913], [0.68, 1.753, -14.834], [-3.41, 3.832, -14.853], [-0.645, 4.377, -14.799], [-4.804, 6.457, -14.73], [-6.301, 3.383, -13.494], [2.145, 4.67, -13.365], [-2.129, 6.586, -13.394], [-1.889, 1.679, -13.389], [0.058, 8.301, -12.832], [2.058, 7.365, -12.689], [-4.337, 4.715, -12.719], [0.151, 3.273, -12.632], [-1.912, 9.284, -12.674], [-3.86, 8.317, -12.59], [-6.482, 5.982, -12.566], [-0.024, 0.232, -12.607], [-4.131, 10.465, -12.421], [-4.152, 2.442, -12.373], [0.06, 5.806, -12.338], [-2.049, 4.139, -11.882], [-4.2, 6.492, -11.691], [2.132, 6.079, -10.483], [-2.05, 10.577, -10.475], [-1.807, 6.576, -10.392], [-2.632, 1.747, -10.379], [-6.091, 6.272, -10.05], [-2.073, 4.141, -9.126], [2.044, 8.171, -8.867], [-2.036, 8.512, -8.826], [-6.307, 4.115, -8.769], [2.085, 4.23, -8.738], [0.009, 8.336, -7.316], [-4.112, 4.156, -7.467], [-4.131, 8.35, -7.346], [-0.061, -0.001, -7.35], [-0.087, 4.172, -7.437], [-4.151, 2.11, -5.907], [-4.156, 6.226, -5.929], [-4.178, 10.437, -5.882], [-0.018, 2.105, -5.917], [-0.023, 6.228, -5.898], [2.087, 6.262, -4.428], [-2.087, 2.087, -4.428], [-2.087, 6.262, -4.428], [-2.087, 10.436, -4.428], [-6.262, 6.262, -4.428], [2.087, 8.349, -2.952], [-2.087, 4.174, -2.952], [-2.087, 8.349, -2.952], [-6.262, 4.174, -2.952], [2.087, 4.174, -2.952], [-4.174, 8.349, -1.476], [0.0, 0.0, -1.476], [0.0, 4.174, -1.476], [0.0, 8.349, -1.476], [-4.174, 4.174, -1.476], [-4.174, 10.436, 0.0], [0.0, 2.087, 0.0], [0.0, 6.262, 0.0], [-4.174, 2.087, 0.0], [-4.174, 6.262, 0.0], [-2.087, 6.262, 1.476], [-2.087, 10.436, 1.476], [-6.262, 6.262, 1.476], [2.087, 6.262, 1.476], [-2.087, 2.087, 1.476], [-2.087, 8.349, 2.952], [-6.262, 4.174, 2.952], [2.087, 4.174, 2.952], [2.087, 8.349, 2.952], [-2.087, 4.174, 2.952], [0.0, 4.174, 4.428], [0.0, 8.349, 4.428], [-4.174, 4.174, 4.428], [-4.174, 8.349, 4.428], [0.0, 0.0, 4.428], [0.032, 6.254, 5.895], [-4.182, 2.093, 5.904], [-4.18, 6.263, 5.914], [-4.158, 10.433, 5.898], [-0.035, 2.096, 5.894], [-6.307, 6.265, 7.364], [2.12, 6.231, 7.381], [-2.111, 2.132, 7.395], [-2.053, 6.264, 7.359], [-2.085, 10.439, 7.394], [2.088, 8.352, 8.813], [-2.056, 8.343, 8.855], [-6.296, 4.184, 8.857], [-6.211, 8.324, 8.888], [-2.128, 4.219, 8.9], [0.028, 8.23, 10.352], [-0.032, 0.092, 10.358], [0.015, 4.288, 10.337], [-4.114, 7.838, 10.363], [-4.238, 4.682, 10.368], [2.075, 8.333, 12.341], [0.083, 6.697, 12.384], [-0.102, 1.591, 12.419], [-2.104, 7.95, 12.444], [-6.261, 4.55, 12.436], [-6.492, 6.882, 12.516], [-2.098, 10.421, 12.539], [-1.894, 5.622, 12.542], [-4.168, 9.143, 12.563], [-4.206, 3.346, 12.556], [-2.134, 2.413, 12.628], [2.124, 5.917, 12.644], [-4.192, 6.256, 13.018], [-0.02, 4.155, 13.243], [-0.0, 9.264, 13.342], [-4.189, 11.581, 13.345], [-5.627, 8.569, 14.688], [-2.744, 3.935, 14.674], [-5.59, 3.373, 14.772], [-2.782, 9.128, 14.777], [-1.43, 6.634, 14.786], [-6.937, 5.873, 14.774], [1.405, 7.031, 14.826], [-1.43, 1.291, 14.821], [-4.187, 6.251, 15.952], [-0.011, 9.366, 16.092], [-0.013, 4.161, 16.003], [-4.184, 11.489, 16.094], [-2.108, 7.84, 16.904], [-2.1, 2.622, 16.843], [2.081, 5.712, 16.853], [-6.266, 4.669, 16.896], [-4.202, 8.854, 16.849], [-4.167, 3.648, 16.839], [-0.021, 6.764, 16.912], [0.002, 1.569, 16.903], [-2.102, 10.425, 17.652], [-2.108, 5.232, 17.606], [2.073, 8.333, 17.672], [-6.253, 7.294, 17.604], [-4.833, 10.142, 19.05], [-4.826, 4.954, 18.993], [-0.684, 8.074, 19.058], [-0.672, 2.869, 19.0], [-3.541, 7.568, 19.038], [-3.532, 2.328, 19.001], [0.664, 5.471, 19.021], [-7.717, 4.408, 19.031], [-6.279, 7.313, 20.377], [-2.105, 10.41, 20.421], [-2.079, 5.218, 20.367], [2.08, 8.332, 20.417], [-4.183, 8.857, 21.222], [-4.171, 3.639, 21.11], [-0.005, 6.771, 21.165], [-0.016, 1.559, 21.147], [2.079, 5.741, 21.194], [-6.272, 4.697, 21.12], [-2.112, 7.818, 21.217], [-2.099, 2.582, 21.145], [-4.188, 11.449, 22.024], [-4.192, 6.232, 21.932], [-0.054, 9.331, 22.001], [0.015, 4.199, 21.974]]}}], "notes_on_the_results": {"notes": ["in cells 1, 2 and 3 the two interfaces together are rich in the semiconductor's anions, as the search could choose among a face's endings and add atoms; a real contact with fewer to draw on could have another barrier", "a negative interface energy may mean that the two crystals gain by reacting, or may come from where a free chemical potential was put in its range. The barrier is that of the arrangements found, and another search could give a different one", "the search could add or remove atoms at the chemical potentials given, as if from a reservoir, and the interface energy includes what that gained; had the two crystals been their only source, with pure elements left over, the same cells would give 0.44 J/m², or less if those elements reacted in turn"]}, "run_times": ["structure search with the learned potential PET-MAD, 6 runs (130 to 203 atoms): 801 to 1,518 s each on 16 vCPUs (AMD EPYC).", "r²SCAN relaxation in our DFT code, 2 runs (203 atoms): 243 to 419 s each on 60 vCPUs (AMD EPYC, Intel Xeon).", "r²SCAN single point in our DFT code (203 atoms): 447 s on 60 vCPUs (AMD EPYC).", "r²SCAN single point in our DFT code, 2 runs (164 to 203 atoms): 206 to 261 s each on 60 vCPUs (Intel Xeon).", "r²SCAN relaxation in our DFT code (164 atoms): 312 s on 16 vCPUs (AMD EPYC)."]}